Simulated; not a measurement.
{"formula": "AuCrS2", "space_group": "R3m", "property": "Bader charges", "method": {"name": "r²SCAN, with Bader's analysis of the density", "program": "our DFT code", "known_error": "In our tests on over 100 crystals, our DFT code's and VASP's mean charges of an element differed by 0.01 e in the median, and by about 0.3 e at most, in perchlorates, where our DFT code's match a calculation with all the electrons."}, "notes": ["Sites are numbered by element in the order of the structure's list, and are given only where an element's atoms differ by 0.05 e or more.", "A Bader charge is not an oxidation state: in a salt it's usually smaller, and in an alloy it also counts how the atoms share the space.", "Our own script averages the atoms' charges, and gives any maximum of the density on a bond between two like atoms of a non-metal or metalloid to those atoms.", "The values leave out spin–orbit coupling.", "The remaining notes are on the crystal's structure and ground state.", "A real form can lie above another if it is made at high pressure or temperature. DFT can also misrank two forms, as r²SCAN puts rutile above anatase, and hcp Co above bcc.", "With spin–orbit coupling a gap in r²SCAN is usually too narrow, so it needn't be nearer the real one than the gap without.", "r²SCAN can choose the wrong magnetic order, or give one to a crystal that really has none."], "caution": "The crystal's structure or ground state is in some doubt; see the notes after the results.", "structure": {"cell": {"a": 3.523, "c": 20.224}, "sites": [["Au", "3a", 0, 0, 0], ["Cr", "3a", 0, 0, 0.1577], ["S", "3a", 0, 0, 0.4248], ["S", "3a", 0, 0, 0.886]], "relaxed_in": "r²SCAN", "starting_structure": "a guess, made by putting other elements into another crystal's structure, and relaxing or resizing it with learned potentials"}, "values": {"mean_charges_e": {"Au": 0.25, "Cr": 1.39, "S": -0.82}, "charges_of_unlike_sites_e": {"S1": -0.87, "S2": -0.77}, "mean_basin_volumes_Å3": {"Au": 22.6, "Cr": 9.5, "S": 20.1}}, "ground_state": {"method": "r²SCAN", "program": "our DFT code", "energy_above_hull_meV_per_atom": 176, "magnetic_order": "antiferromagnetic"}, "notes_on_the_results": {"notes": ["The remaining notes are on the crystal's structure and ground state.", "The crystal lies 176 meV per atom above another structure of this formula, a measured one (COD 1510099) in space group R-3m.", "Without a U, the gap in r²SCAN of a compound with moments on an open d shell can be several times too narrow."]}, "run_times": {"this_property": ["Our DFT code, r²SCAN single point with Bader charges (8 atoms, 289 k-points, spin-polarised): 42 s on 4 vCPUs (AMD EPYC)."]}}